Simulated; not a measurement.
{"formula": "WMoBe4", "space_group": "P-3m1", "property": "electric field gradients and quadrupole couplings", "method": {"name": "r²SCAN", "program": "dft", "known_error": "In our tests on 74 crystals, 83 quadrupole couplings of various elements lay typically 10% from the measured ones, and within 25% four times in five, though small ones can be far off."}, "notes": ["The gradients are for atoms at rest. Vzz is the tensor's principal value of largest size. A coupling is the size of eQVzz/h, for the isotope's tabulated quadrupole moment Q (Stone, IAEA, INDC(NDS)-0833, 2021). A site's number counts its element's sites in the structure's order.", "Spin–orbit coupling is left out, which can move the gradients at and beside W. In our tests it moved some heavy elements' by next to nothing, and Bi's in Bi₂Se₃ by over half.", "We haven't compared a gradient at W with measurement, so the known error doesn't cover it."], "caution": "Some of these results are doubtful; see the notes after them.", "structure": {"cell": {"a": 4.439, "c": 7.298}, "sites": [["W", "2d", "1/3", "2/3", 0.0634], ["Mo", "2d", "1/3", "2/3", 0.4374], ["Be", "1a", 0, 0, 0], ["Be", "1b", 0, 0, 0.5], ["Be", "6i", 0.17, 0.83, 0.7512]], "relaxed_in": "r²SCAN", "starting_structure": "a guess, made by putting other elements into another crystal's structure, and relaxing or resizing it with learned potentials"}, "values": {"sites": {"W": {"Vzz_1e21_V_per_m2": -1.3, "asymmetry": 0.0}, "Mo": {"Vzz_1e21_V_per_m2": -1.77, "asymmetry": 0.0, "isotope": "95Mo", "quadrupole_coupling_size_MHz": 0.943, "highest_NQR_line_MHz": 0.283}, "Be1": {"Vzz_1e21_V_per_m2": 0.21, "asymmetry": 0.0, "Vzz_axis": "along c", "isotope": "9Be", "quadrupole_coupling_size_MHz": 0.268, "highest_NQR_line_MHz": 0.134}, "Be2": {"Vzz_1e21_V_per_m2": 0.22, "asymmetry": 0.0, "Vzz_axis": "along c", "isotope": "9Be", "quadrupole_coupling_size_MHz": 0.277, "highest_NQR_line_MHz": 0.138}, "Be3": {"Vzz_1e21_V_per_m2": 0.1, "asymmetry": 0.08, "Vzz_axis": "at 30° to its shortest bond (to Be)", "isotope": "9Be", "quadrupole_coupling_size_MHz": 0.122, "highest_NQR_line_MHz": 0.061}}}, "ground_state": {"method": "r²SCAN", "program": "dft", "energy_above_hull_meV_per_atom": 0, "magnetic_order": "none"}, "notes_on_the_results": {"notes": ["At W and Mo, a coarser mesh of k-points may change the gradient by up to a quarter, or by 0.04 × 10²¹ V/m² where it is small."]}, "run_times": {"this_property": ["r²SCAN single point with electric field gradients (12 atoms, 1,764 k-points): 9 s on 16 vCPUs (Intel Xeon).", "r²SCAN single point with electric field gradients (12 atoms, 847 k-points): 9 s on 4 vCPUs (Intel Xeon).", "Together these used 3.0 vCPU-minutes."]}}